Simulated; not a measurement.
{"property": "binding energies and charge levels of a defect pair", "host": "zinc-blende ZnSe", "formula": "ZnSe", "space_group": "F-43m", "defect": "an interstitial H next to an interstitial H", "symbol": "H_i–H_i", "method": "The defects' values and the gaps are calculated by DFT, and not measured. The main ones are the hybrid HSE06's, with r²SCAN's beside them where those were obtained. The program is the DFT code, a plane-wave PAW code, at 420 eV, with one mean-value k-point in each supercell. In every functional the cell is held at r²SCAN's lattice, and the host's sites and the distances between them are r²SCAN's. At each charge r²SCAN relaxed many starts in the small cell (sites, bonds made or broken, spins and random moves), and the best of those in the main cell. HSE06 then relaxed the best few at the charges that might be stable, with further starts where a carrier might settle on one atom. Charged cells have Kumagai and Oba's correction (Phys. Rev. B 89, 195205), by our own code, with the static permittivity. Band edges are the perfect crystal's in the same functional, a hybrid's from a coarse mesh plus r²SCAN's change to a fine one, and they aren't shifted to the measured gap. As a check of the size, r²SCAN's lowest structures were relaxed again in the large cell. There is no spin–orbit coupling, dispersion term or vibrational energy. Each run's spin is collinear and fixed. Open shells with no net spin were tried only on dangling bonds in a covalent crystal, or where some moments had turned over by themselves. Holes on separate anions were mostly tried only with parallel spins, so their net spin is undecided.", "known_error": "Against 60 measured levels of pairs, most of them in Si and none a deep one in an oxide, this method's HSE06 missed by 0.09 eV on average and by at most 0.42, so close levels or spins may be in the wrong order, and 14 of the 60 came out metastable or at or beyond a band's edge. Against 18 measured binding energies HSE06 missed by 0.21 eV on average and by at most 0.74, nearly always binding too strongly. Other functionals' values weren't checked against measurements. Levels in wide-gap oxides and nitrides are probably less sure, since they move with the share of exact exchange. The large cell moved about 95% of r²SCAN's levels and bindings by 0.09 eV or less, though it tends to move a layered host's further. Searching 61 defects again, with three times the random moves, found a lower state in HSE06 for 5 of them, by 0.2 to 0.5 eV, and at 7 of 183 stable charges.", "definitions": "The two parts are nearest neighbours of their kinds of site, and an interstitial lies beside its partner or on an atom beside it. A binding energy is the separate parts' energy less the pair's, so it's positive where they attract. At a fixed charge the parts share it in the cheapest way that their counted states allow, which may leave a hole (h⁺) or an electron (e⁻) to the crystal. At a given Fermi level each has its own stable charge, and electrons come and go at that level. A neutral defect is the lowest of its neutral state and its charged ones with their carriers given to the crystal, at the band's edge or self-trapped. Each charge has the lowest sites, shape and spin that were found for it, so a level may join states on unlike sites. Levels are thermodynamic. Stable charges, structures and unlabelled values are HSE06's. A level at or just beyond an edge is of a localised state, and may lie inside the real gap, above all where HSE06's is too narrow. Another functional's values are for the same charges, from its own valence band, and may lie outside its own gap. They're left out where no such state was obtained in it, or its lowest isn't counted. A state isn't counted if a carrier has over 30% of its weight spread on the far half of the atoms, so shallow, hydrogen-like levels are missing, and such a donor or acceptor shows as charged across the gap. Nor is one in which the host breaks down at an extreme charge, by joining its anions with more holes than the parts bring or by further atoms leaving their sites, though most that have a milder charge's shape do count, as do most pairs with v_O at +2. Such states weren't searched in full. A state's energy is its cell's less the perfect cell's, with its electrons exchanged at the valence band's top and no reservoir for its atoms. Its nearest atoms are in Å from its middle. An atom's moment is the spin in its share of the cell, which can be a neighbour's dangling bond's. A small v is a vacancy.", "notes_with_values_in_HSE06_unless_they_name_another_method": [], "band_gap_eV": {"HSE06": 2.42, "r2SCAN": 1.87}, "binding_energies": {"at_fixed_charge": [{"reaction": "H_i(+1) + H_i(+1) → H_i–H_i(+2)", "binding_eV": {"HSE06": -0.4, "r2SCAN": -0.39, "r2SCAN_in_the_large_cell": -0.39}}, {"reaction": "H_i(-1) + H_i(+1) → H_i–H_i(0)", "binding_eV": {"HSE06": 2.68, "r2SCAN": 2.59, "r2SCAN_in_the_large_cell": 2.6}}], "by_fermi_level_in_HSE06": [{"fermi_level": "the valence band's top", "reaction": "H_i(+1) + H_i(+1) → H_i–H_i(+2)", "binding_eV": {"HSE06": -0.4}}, {"fermi_level": "mid-gap", "reaction": "H_i(+1) + H_i(+1) + 2 e⁻ → H_i–H_i(0)", "binding_eV": {"HSE06": 1.67}}, {"fermi_level": "the conduction band's bottom", "reaction": "H_i(-1) + H_i(-1) → H_i–H_i(0) + 2 e⁻", "binding_eV": {"HSE06": 1.28}}], "between_neutral_defects_in_HSE06": {"binding_eV": {"HSE06": 3.71}, "with_their_carriers_in_the_crystal": []}}, "stable_charges_in_HSE06": [2, 0], "charge_transition_levels": [{"transition": "(+2/0)", "above_valence_band_eV": {"HSE06": 0.17, "r2SCAN": -0.19, "r2SCAN_in_the_large_cell": -0.19}, "below_conduction_band_in_HSE06_eV": 2.24}], "parts_alone": {"H_i": {"stable_charges_in_HSE06": [1, -1], "charge_transition_levels": [{"transition": "(+1/-1)", "above_valence_band_eV": {"HSE06": 1.71, "r2SCAN": 1.3, "r2SCAN_in_the_large_cell": 1.31}, "below_conduction_band_in_HSE06_eV": 0.7}], "levels_of_metastable_charges_between": [{"transition": "(+1/0)", "above_valence_band_eV": {"HSE06": 2.23, "r2SCAN": 1.77, "r2SCAN_in_the_large_cell": 1.77}, "below_conduction_band_in_HSE06_eV": 0.19}, {"transition": "(0/-1)", "above_valence_band_eV": {"HSE06": 1.2, "r2SCAN": 0.84, "r2SCAN_in_the_large_cell": 0.84}, "below_conduction_band_in_HSE06_eV": 1.22}]}}, "states": [{"method": "HSE06", "charge": 2, "stable_for_fermi_levels_eV": [0.0, 0.17], "net_spin_μB": 0, "structure": "One H lies between the sites, with 1 Se at 1.47 Å. One H lies between the sites, with 1 Se at 1.47 Å. Those two atoms are 3.24 Å apart. Of the host's other atoms, these have drawn apart: Zn–Se from 2.45 to 3.56 Å and Se–Zn from 2.45 to 3.62 Å.", "energy_eV": {"HSE06": -31.177}, "of_which_Kumagai_Oba_correction_eV": 0.51, "nearest_atoms": ["H 0.40 1.43 -0.65", "H -0.40 -1.43 0.65", "Se -0.36 2.31 -1.54", "Se 0.10 -0.56 1.73", "Zn 1.94 0.38 0.47", "Zn -2.02 -2.56 -0.32", "Se -0.13 -3.60 -1.35", "Zn -1.67 3.66 0.15", "Zn -1.65 0.63 -2.90", "Zn 1.44 -2.27 3.08", "Zn 1.38 3.63 -2.85", "Se 2.77 -0.78 -1.39", "Se -3.04 -0.70 -1.37", "Se 2.83 2.22 1.60"], "next_state_found": {"method": "HSE06", "higher_by_eV": {"HSE06": 0.04}, "net_spin_μB": 0, "structure": "One H lies between the sites, with 1 Se at 1.47 Å. One H lies between the sites, with 1 Se at 1.47 Å. Those two atoms are 2.31 Å apart. Of the host's other atoms, these have drawn apart: Se–Zn from 2.45 to 3.37 Å and Zn–Se from 2.45 to 3.70 Å."}}, {"method": "HSE06", "charge": 0, "stable_for_fermi_levels_eV": [0.17, 2.42], "net_spin_μB": 0, "structure": "One H lies between the sites, with 1 H at 0.74 Å, 4 Zn at 2.31 to 2.74 Å and 1 Se at 2.48 Å. One H lies between the sites, with 1 H at 0.74 Å, 4 Zn at 2.31 to 2.74 Å and 1 Se at 2.48 Å. Those two atoms are 0.74 Å apart.", "energy_eV": {"HSE06": -30.834}, "of_which_Kumagai_Oba_correction_eV": 0, "nearest_atoms": ["H 0.01 -0.37 0.00", "H -0.01 0.37 0.00", "Zn 1.45 -1.43 -1.46", "Zn -1.45 1.43 -1.46", "Zn -1.45 -1.43 1.45", "Zn 1.45 1.43 1.45", "Se 0.00 -2.85 -0.01", "Se 0.00 2.85 -0.01", "Se -2.87 0.00 -0.01", "Se 2.87 0.00 -0.01", "Se 0.00 0.00 2.86", "Se 0.00 0.00 -2.87"]}], "search": {"charges_tried": [-2, -1, 0, 1, 2, 3, 4], "r2SCAN_relaxations_in_the_small_cell": 386, "r2SCAN_relaxations_in_the_main_cell": 37, "HSE06_relaxations": 5}, "host_crystal": {"lattice": "relaxed in r²SCAN", "primitive_cell_Å": ["2.8330 -2.8330 0.0000", "-2.8330 0.0000 -2.8330", "2.8330 2.8330 0.0000"], "atoms_Å": ["Zn 0.0000 0.0000 0.0000", "Se 1.4165 -1.4165 -1.4165"], "static_permittivity_in_r2SCAN_xx_yy_zz": [9.5, 9.5, 9.5], "supercells": {"small": {"atoms": 64, "nearest_image_Å": 11.3}, "main": {"atoms": 216, "nearest_image_Å": 17.0, "matrix": [[-3, 0, 3], [-3, 0, -3], [-3, -6, -3]], "k_point": [0.23, -0.23, -0.25]}, "large": {"atoms": 440, "nearest_image_Å": 23.7}}}, "run_times": ["search of many r²SCAN relaxations, four at a time, in the small cell, 9 runs (65 to 66 atoms): 1,163 to 2,407 s each on 16 vCPUs (AMD EPYC).", "r²SCAN relaxation, in the main cell: 73 s on 32 vCPUs (AMD EPYC).", "r²SCAN relaxation, in the main cell, 37 runs: 6 to 25 s each on one H100.", "HSE06 band edges, in the primitive cell (2 atoms): 11 s on 32 vCPUs (AMD EPYC).", "r²SCAN band edges, in the primitive cell, 2 runs (2 atoms): 5 to 31 s each on 32 vCPUs (AMD EPYC).", "HSE06 relaxation, in the main cell, 6 runs: 16 to 21 s each on one H100.", "r²SCAN relaxation, in the large cell, 3 runs: 13 to 18 s each on one H100."]}